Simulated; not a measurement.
{"formula": "BaIrO5", "space_group": "P-1", "property": "a calculation that gave no result", "of": {"calculation": "spin-polarised G₀W₀", "settings": {"start": "HSE06"}}, "method": {"name": "spin-polarised G₀W₀, for the crystal as relaxed in r²SCAN", "program": "VASP 6.6.1"}, "notes": ["The remaining notes are on the crystal's structure and ground state.", "r²SCAN can choose the wrong magnetic order, or give one to a crystal that really has none."], "caution": "The crystal's structure or ground state is in some doubt; see the notes after the results.", "structure": {"cell": {"a": 4.829, "b": 5.958, "c": 6.913, "alpha": 78.86, "beta": 83.51, "gamma": 89.91}, "sites": [["Ba", "2i", 0.1154, 0.2105, 0.1823], ["Ir", "2i", 0.4539, 0.6832, 0.3132], ["O", "2i", 0.1787, 0.7108, 0.1503], ["O", "2i", 0.2614, 0.8355, 0.4815], ["O", "2i", 0.2837, 0.396, 0.4865], ["O", "2i", 0.343, 0.0675, 0.8244], ["O", "2i", 0.3587, 0.5126, 0.8224]], "relaxed_in": "r²SCAN", "starting_structure": "a calculated one from the Alexandria database"}, "ground_state": {"method": "r²SCAN", "program": "our DFT code", "energy_above_hull_meV_per_atom": 127, "magnetic_order": "antiferromagnetic"}, "notes_on_the_results": {"notes": ["In so large a cell the basis's effect is found with parallel spins, and with those r²SCAN+U left no gap.", "The remaining notes are on the crystal's structure and ground state.", "In r²SCAN, a gap as narrow as this crystal's is often half the real one, or less."]}, "run_times": {"this_calculation": ["VASP, ground state for G₀W₀, unfinished (14 atoms, 2 k-points): 73 s on 16 vCPUs (AMD EPYC)."]}}